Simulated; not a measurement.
{"formula": "BiInSn2S5", "space_group": "Cmc2_1", "property": "Pockels effect", "method": {"name": "r²SCAN perturbation theory for χ⁽²⁾, the Raman tensors and the Born charges, and r²SCAN+rVV10 finite displacements for the vibrations at Γ, in a clamped cell at 0 K and at low optical frequency", "program": "The DFT code, with our own scripts for combining those by Veithen, Gonze and Ghosez's formula", "known_error": "In our tests of χ⁽²⁾, from which the electrons' part follows, on CdTe, ZnGeP₂, GaAs and ZnO, whose gaps in r²SCAN are under 1.5 eV, the largest entries were 1.2, 1.2, 1.35 and 3.2 times those measured with infrared light (ZnO's by Zu et al., arXiv:2304.14532), and a smaller entry was far rougher."}, "notes": ["The electrons' response keeps r²SCAN's own gap, which is about 1.5 eV on its k-mesh, though a mesh can miss the band edges. The electrons' part of r doesn't rest on the vibrations, and is given for its own best directions.", "If spin–orbit coupling, which this response leaves out, makes the real gap narrower than r²SCAN's is without it, the electrons' response is probably larger.", "Where a cation has a lone pair, as Pb, Bi and Sn can, r²SCAN can greatly overstate the polar distortion, as it did in PbTiO₃ and Sn₂P₂S₆.", "The tests that give the known error had no compound of Bi.", "The remaining notes are on the crystal's structure and ground state.", "Without spin–orbit coupling, the gap in r²SCAN+rVV10 of a compound of Pb, Bi or Po can be far wider than the real one, as it is in PbTe and Bi₂Te₃.", "With spin–orbit coupling a gap in r²SCAN+rVV10 is usually too narrow, so it needn't be nearer the real one than the gap without."], "values": {"largest_r_pm_per_V": null, "largest_n3r_pm_per_V": null, "largest_n3r_over_the_permittivity_along_the_field_pm_per_V": null, "largest_electrons_part_pm_per_V": 3.66, "refractive_indices_for_light_polarised": {"along a": 3.47, "along b": 3.114, "along c": 3.296}}, "structure": {"cell": {"a": 3.944, "b": 17.639, "c": 12.888}, "sites": [["Bi", "4a", 0, 0.2023, 0], ["In", "4a", 0, 0.4598, 0.4087], ["Sn", "4a", 0, 0.1331, 0.292], ["Sn", "4a", 0, 0.1327, 0.646], ["S", "4a", 0, 0.0361, 0.0248], ["S", "4a", 0, 0.2875, 0.6574], ["S", "4a", 0, 0.3219, 0.3503], ["S", "4a", 0, 0.3567, 0.0042], ["S", "4a", 0, 0.4682, 0.749]], "relaxed_in": "r²SCAN+rVV10", "starting_structure": "a calculated one from the Alexandria database"}, "ground_state": {"method": "r²SCAN+rVV10", "program": "dft", "energy_above_hull_meV_per_atom": 62, "magnetic_order": "none"}, "notes_on_the_results": {"notes": ["No r is given. A polar vibration, at 17i cm⁻¹, is too near zero to tell whether the crystal would distort, since for such a vibration a real frequency under 20 cm⁻¹ can't be told from an imaginary one. That vibration's kinetic energy is 85% Sn and 11% S."]}, "run_times": {"this_property": ["r²SCAN DFPT Raman tensors and χ⁽²⁾ with their ground state (18 atoms, 24 k-points, 192-point k-mesh for the density and further k-points of its own for the field's response): 21 min on 16 vCPUs (Intel Xeon).", "r²SCAN+rVV10 finite-difference Γ-point phonons with their ground state (18 atoms, 81 k-points): 8.1 min on 16 vCPUs (Intel Xeon).", "r²SCAN DFPT permittivity and Born charges with their ground state (18 atoms, 81 k-points, further k-points of its own for the field's response): 2.3 min on 16 vCPUs (Intel Xeon).", "Together these used 8.5 vCPU-hours."]}}